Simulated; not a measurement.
{"material": "In(101) on Ga₂O₃(100) (β-gallia structure)", "family": "metal films on oxides and halides", "design": {"metal": "In(101)", "substrate": "Ga2O3(100)"}, "interface": "In(101) on Ga₂O₃(100) (β-gallia structure)", "metal_structure": "body-centred tetragonal", "model": "A clean film on a clean face, at 0 K. It is strained to a common cell with at least six of its atoms to a layer, and never to a smaller one or a multiple of that, even where the two lattices match, so it usually meets the face at many different sites. The work of adhesion is the work to part them, or twice the metal's surface energy if that is less. The contact angle follows from it by the Young–Dupré equation.", "method": "r²SCAN+rVV10 with PAW at 450 eV, in the DFT code. The learned potential PET-MAD searched for the face's reconstruction and the film's placing, and DFT relaxed the lowest that it found, with the ceramic's lower half held and the film's outer layers rigid. There is no dipole correction. Each material's crystal and surface energy, and an insulator's band edges, were calculated once beforehand, and aren't among this design's timed runs.", "check_against_measurements": {"summary": "The work of adhesion was compared with published wetting, mostly read at second hand (Harding 1970, Ogino 1973, Li 1992, Gladkikh 2015, and others). Nearly all is of liquid drops, whose works were divided by 0.78, the median ratio of the liquids' measured tensions to the calculated surface energies. On 46 pairs, changes were 0.73 J/m² off, against 0.84 for predicting none, but changes of substrate alone were no better than predicting none, and Fe, Co and Ni on silica came out about 1 J/m² too low. So the least change is supported only for a change of metal. A single contact angle, fitted to all pairs, does better, at 0.60. Pairs that reacted in the laboratory were left out, though some are allowed here, such as Ti on MgO. The angle was not scored, and the height and the barrier are unchecked. Three pairs that were found later, on Y₂O₃ and BaTiO₃, were missed by 0.4 to 0.6 J/m², and leave those figures nearly as they are. Only 16 of the listed crystals were compared, so the rest are unchecked, as are films of Sb, Bi and compounds.", "properties": {"work of adhesion": {"bar": "missed, with an error in a change of 0.73 J/m² where at most 0.45 was allowed, and 73% of signs right where 80% were needed", "least_change_taken_as_resolved": "0.8 J/m²"}}, "failed": {"a work of adhesion's change between two substrates": "an error in a change of 0.68 J/m², against a bar of 0.45 and 0.60 for predicting no change"}}, "known_limit": "The work to part is the strained film's, while the metal's surface energy is the unstrained one. The contact angle, the cap on the work of adhesion and any interface energy therefore mix the two, and may be biased where the strain changes the film's area by over 5%, as it does in this cell. The size of that bias wasn't calculated.", "warnings": ["A barrier below about 1 eV may be no barrier at all, since r²SCAN's Fermi level stops near its own conduction edge, which lies up to 0.8 eV below HSE06's."], "work_of_adhesion_J_per_m2": 0.41, "work_to_part_J_per_m2": 0.41, "work_to_part_before_sides_relax_J_per_m2": 0.43, "work_to_part_by_PET_MAD_J_per_m2": 0.25, "given_back_as_sides_relax_J_per_m2": {"film": 0.01, "ceramic": 0.01}, "contact_angle_degrees": 102, "metal_surface_energy_J_per_m2": 0.52, "ceramic_surface_energy_mean_of_both_faces_J_per_m2": 0.88, "first_layer_above_highest_ceramic_atom_angstrom": 2.94, "first_layer_to_nearest_ceramic_atom": {"In–O": {"least_angstrom": 2.93, "mean_angstrom": 3.07, "film_atoms": 7, "film_atoms_near_the_least": 7, "near_means_within_angstrom": 0.35}, "In–Ga": {"least_angstrom": 3.51, "mean_angstrom": 3.73, "film_atoms": 7, "film_atoms_near_the_least": 5, "near_means_within_angstrom": 0.35}}, "in_the_top_angstrom_of_a_cell_of_the_bare_face": "2 O and 2 Ga", "area_angstrom2": 70.3, "film_principal_strains": [0.0305, 0.0256], "angle_as_laid_between_film_shortest_in_plane_bond_and_face_shortest_repeat_degrees": 90.0, "k_mesh": [4, 2, 1], "electron_barrier_with_HSE06_edges_eV": 0.31, "ceramic_HSE06_gap_on_its_mesh_eV": 4.26, "barrier_range_over_the_middle_atoms_eV": 0.54, "barrier_definition": "The bulk's HSE06 conduction edge, lined up on the electrostatic potential at the slab's middle atoms, less the slab's r²SCAN+rVV10 Fermi level. The range is the span of those atoms' line-ups. That span is between single sites of a thin, relaxed slab, and isn't the mean's error. In 173 test designs the innermost atoms alone moved the mean by at most about 0.25 eV.", "bulk_HSE06_and_r2SCAN_edges_seconds_on_16_CPUs": 66, "crystals": ["Ga₂O₃ is indexed in C2/m, with a = 12.210 Å, b = 3.032 Å, c = 5.794 Å, β = 103.8°, as DFT relaxed it."], "structure_relaxed_by_PET_MAD": {"cell_angstrom": [[-6.065, 0.0, 0.0], [-3.032, -11.588, 0.0], [0.0, 0.0, 32.035]], "elements": ["O", "O", "O", "O", "O", "O", "O", "O", "Ga", "Ga", "Ga", "Ga", "Ga", "Ga", "Ga", "Ga", "O", "O", "O", "O", "O", "O", "O", "O", "Ga", "Ga", "Ga", "Ga", "Ga", "Ga", "Ga", "Ga", "O", "O", "O", "O", "O", "O", "O", "O", "O", "O", "O", "O", "O", "O", "O", "O", "Ga", "Ga", "Ga", "Ga", "Ga", "Ga", "Ga", "Ga", "O", "O", "O", "O", "O", "O", "O", "O", "Ga", "Ga", "Ga", "Ga", "Ga", "Ga", "Ga", "Ga", "O", "O", "O", "O", "O", "O", "O", "O", "In", "In", "In", "In", "In", "In", "In", "In", "In", "In", "In", "In", "In", "In", "In", "In", "In", "In", "In", "In", "In", "In", "In", "In", "In", "In", "In", "In"], "positions_angstrom": [[-6.066, -0.172, 5.5], [-3.034, -0.172, 5.5], [-6.066, -5.966, 5.5], [-3.034, -5.966, 5.5], [-6.063, -2.681, 5.521], [-3.031, -2.681, 5.521], [-6.063, -8.475, 5.521], [-3.031, -8.475, 5.521], [-4.549, -1.424, 5.765], [-1.517, -1.424, 5.765], [-4.549, -7.218, 5.765], [-7.582, -7.218, 5.765], [-6.063, -4.329, 6.404], [-3.031, -4.329, 6.404], [-6.063, -10.123, 6.404], [-3.031, -10.123, 6.404], [-4.548, -4.338, 7.475], [-1.515, -4.338, 7.475], [-4.548, -10.132, 7.475], [-7.58, -10.132, 7.475], [-4.548, -1.391, 7.658], [-1.515, -1.391, 7.658], [-4.548, -7.186, 7.658], [-7.58, -7.186, 7.658], [-6.064, -1.428, 8.669], [-3.032, -1.428, 8.669], [-6.064, -7.222, 8.669], [-3.032, -7.222, 8.669], [-4.548, -4.239, 9.451], [-1.516, -4.239, 9.451], [-4.548, -10.033, 9.451], [-7.581, -10.033, 9.451], [-6.064, -3.031, 9.529], [-3.032, -3.031, 9.529], [-6.064, -8.825, 9.529], [-3.032, -8.825, 9.529], [-6.064, -5.636, 9.618], [-3.032, -5.636, 9.618], [-6.064, -11.43, 9.618], [-3.032, -11.43, 9.618], [-4.546, -4.465, 11.479], [-1.515, -4.466, 11.482], [-4.546, -10.256, 11.481], [-7.579, -10.255, 11.48], [-4.546, -1.238, 11.568], [-1.514, -1.24, 11.57], [-4.546, -7.034, 11.576], [-7.578, -7.034, 11.578], [-6.063, -0.038, 11.621], [-3.03, -0.038, 11.62], [-6.063, -5.834, 11.624], [-3.031, -5.835, 11.622], [-4.546, -2.858, 12.377], [-1.514, -2.861, 12.383], [-4.543, -8.654, 12.389], [-7.576, -8.655, 12.39], [-6.059, -2.902, 13.429], [-3.033, -2.898, 13.429], [-6.059, -8.69, 13.443], [-3.027, -8.687, 13.443], [-6.059, -5.742, 13.631], [-3.03, -5.739, 13.63], [-6.062, -11.52, 13.621], [-3.027, -11.518, 13.622], [-4.544, -5.757, 14.665], [-1.512, -5.737, 14.666], [-4.545, -11.545, 14.654], [-7.576, -11.546, 14.659], [-6.076, -2.841, 15.307], [-3.021, -2.839, 15.305], [-6.055, -8.652, 15.319], [-3.024, -8.655, 15.32], [-4.548, -1.602, 15.568], [-1.517, -1.584, 15.58], [-4.541, -7.395, 15.593], [-7.575, -7.376, 15.614], [-4.544, -4.137, 15.654], [-1.516, -4.111, 15.607], [-4.538, -9.933, 15.642], [-7.57, -9.92, 15.625], [-10.636, -10.534, 18.369], [-7.557, -10.075, 18.481], [-10.593, -7.4, 18.602], [-10.735, -15.367, 18.693], [-8.615, -12.998, 18.591], [-7.56, -6.943, 18.407], [-13.71, -15.952, 18.237], [-9.623, -9.647, 21.281], [-6.522, -8.129, 21.252], [-9.465, -6.306, 21.281], [-9.903, -12.995, 21.31], [-12.786, -11.431, 21.208], [-9.508, -16.404, 21.307], [-12.802, -14.617, 21.169], [-11.686, -9.683, 23.836], [-8.654, -8.028, 23.836], [-11.686, -6.372, 23.836], [-11.686, -12.994, 23.836], [-8.654, -11.339, 23.836], [-11.686, -16.305, 23.836], [-8.654, -14.65, 23.836], [-10.479, -11.339, 26.535], [-7.447, -9.683, 26.535], [-10.479, -8.028, 26.535], [-10.479, -14.65, 26.535], [-13.511, -12.994, 26.535], [-7.447, -6.372, 26.535], [-13.511, -16.305, 26.535]]}, "structure_relaxed_by_DFT": {"cell_angstrom": [[-6.065, 0.0, 0.0], [-3.032, -11.588, 0.0], [0.0, 0.0, 32.035]], "elements": ["O", "O", "O", "O", "O", "O", "O", "O", "Ga", "Ga", "Ga", "Ga", "Ga", "Ga", "Ga", "Ga", "O", "O", "O", "O", "O", "O", "O", "O", "Ga", "Ga", "Ga", "Ga", "Ga", "Ga", "Ga", "Ga", "O", "O", "O", "O", "O", "O", "O", "O", "O", "O", "O", "O", "O", "O", "O", "O", "Ga", "Ga", "Ga", "Ga", "Ga", "Ga", "Ga", "Ga", "O", "O", "O", "O", "O", "O", "O", "O", "Ga", "Ga", "Ga", "Ga", "Ga", "Ga", "Ga", "Ga", "O", "O", "O", "O", "O", "O", "O", "O", "In", "In", "In", "In", "In", "In", "In", "In", "In", "In", "In", "In", "In", "In", "In", "In", "In", "In", "In", "In", "In", "In", "In", "In", "In", "In", "In", "In"], "positions_angstrom": [[-6.066, -0.172, 5.5], [-3.034, -0.172, 5.5], [-6.066, -5.966, 5.5], [-3.034, -5.966, 5.5], [-6.063, -2.681, 5.521], [-3.031, -2.681, 5.521], [-6.063, -8.475, 5.521], [-3.031, -8.475, 5.521], [-4.549, -1.424, 5.765], [-1.517, -1.424, 5.765], [-4.549, -7.218, 5.765], [-7.582, -7.218, 5.765], [-6.063, -4.329, 6.404], [-3.031, -4.329, 6.404], [-6.063, -10.123, 6.404], [-3.031, -10.123, 6.404], [-4.548, -4.338, 7.475], [-1.515, -4.338, 7.475], [-4.548, -10.132, 7.475], [-7.58, -10.132, 7.475], [-4.548, -1.391, 7.658], [-1.515, -1.391, 7.658], [-4.548, -7.186, 7.658], [-7.58, -7.186, 7.658], [-6.064, -1.428, 8.669], [-3.032, -1.428, 8.669], [-6.064, -7.222, 8.669], [-3.032, -7.222, 8.669], [-4.548, -4.239, 9.451], [-1.516, -4.239, 9.451], [-4.548, -10.033, 9.451], [-7.581, -10.033, 9.451], [-6.064, -3.031, 9.529], [-3.032, -3.031, 9.529], [-6.064, -8.825, 9.529], [-3.032, -8.825, 9.529], [-6.064, -5.636, 9.618], [-3.032, -5.636, 9.618], [-6.064, -11.43, 9.618], [-3.032, -11.43, 9.618], [-4.547, -4.465, 11.445], [-1.516, -4.464, 11.447], [-4.547, -10.26, 11.446], [-7.579, -10.26, 11.444], [-4.547, -1.256, 11.51], [-1.515, -1.256, 11.52], [-4.547, -7.049, 11.511], [-7.58, -7.048, 11.51], [-6.062, -0.054, 11.628], [-3.032, -0.054, 11.628], [-6.063, -5.847, 11.626], [-3.031, -5.847, 11.626], [-4.544, -2.861, 12.373], [-1.514, -2.862, 12.384], [-4.545, -8.655, 12.374], [-7.578, -8.655, 12.37], [-6.057, -2.892, 13.4], [-3.034, -2.892, 13.404], [-6.063, -8.683, 13.395], [-3.028, -8.683, 13.397], [-6.062, -5.746, 13.571], [-3.033, -5.747, 13.572], [-6.068, -11.54, 13.573], [-3.025, -11.54, 13.573], [-4.548, -5.758, 14.628], [-1.515, -5.755, 14.624], [-4.546, -11.555, 14.621], [-7.579, -11.552, 14.636], [-6.066, -2.868, 15.299], [-3.024, -2.866, 15.307], [-6.06, -8.662, 15.293], [-3.033, -8.66, 15.295], [-4.547, -1.602, 15.531], [-1.511, -1.603, 15.503], [-4.548, -7.4, 15.507], [-7.578, -7.393, 15.518], [-4.547, -4.134, 15.55], [-1.511, -4.128, 15.523], [-4.546, -9.925, 15.523], [-7.578, -9.918, 15.539], [-10.846, -11.346, 18.443], [-7.74, -9.768, 18.513], [-10.703, -7.996, 18.557], [-10.815, -14.723, 18.558], [-7.836, -13.013, 18.468], [-7.67, -6.461, 18.443], [-13.775, -16.306, 18.418], [-9.794, -9.677, 21.137], [-6.754, -8.007, 21.133], [-9.755, -6.34, 21.124], [-9.776, -12.946, 21.129], [-12.796, -11.327, 21.165], [-9.747, -16.274, 21.136], [-12.828, -14.636, 21.142], [-11.719, -9.714, 23.65], [-8.687, -8.059, 23.65], [-11.719, -6.403, 23.65], [-11.719, -13.025, 23.65], [-8.687, -11.37, 23.65], [-11.719, -16.336, 23.65], [-8.687, -14.681, 23.65], [-10.512, -11.37, 26.35], [-7.48, -9.714, 26.35], [-10.512, -8.059, 26.35], [-10.512, -14.681, 26.35], [-13.544, -13.025, 26.35], [-7.48, -6.403, 26.35], [-13.544, -16.336, 26.35]]}, "run_times": ["search of a film's placings with PET-MAD (108 atoms): 48 s on 16 vCPUs (Intel Xeon).", "r²SCAN+rVV10 relaxation of a slab, 5 runs (28 to 108 atoms): 46 to 581 s each on 16 vCPUs (AMD EPYC, Intel Xeon).", "r²SCAN+rVV10 levels of a slab (108 atoms): 42 s on 16 vCPUs (AMD EPYC)."]}